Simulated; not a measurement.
{"formula": "SrSn3Te4", "space_group": "P4/mmm", "property": "Seebeck coefficient against doping and temperature", "of": {"carriers": "electrons"}, "method": {"name": "Boltzmann equation at a constant relaxation time, on HSE06's bands with spin–orbit coupling, as our own script fitted them to its levels and r²SCAN's", "program": "The DFT code and BoltzTraP2 26.3.1", "known_error": "In our tests on five undoped semimetals at 300 K, it had the wrong sign in two, and missed the measured coefficients by 8 to 79 μV/K, while it gave another, Fe₂VAl, a false gap of about 1 eV. In later tests with the DFT code on ScAs and WSi₂, whose bands overlap by over 1 eV, it had the right signs, and missed their small coefficients by up to 7 μV/K. In our tests on 16 doped crystals with gaps under 1 eV in r²SCAN, it missed 66 measured coefficients by 20 μV/K in the median, and nine in ten by under 70. Our checks add no k-points between the lines that a note describes, so a value can occasionally be off by several times what they show, above all where many bands cross near an edge, as in a supercell."}, "notes": ["The undoped values hang on the gap, and the coefficient above all on the assumption that electrons and holes have the same relaxation time. At 300 K they hold only for a perfect crystal, since a real one's defects can outnumber so few carriers.", "Each mass is that of one parabolic band with as many electrons and the same conductivity or Seebeck coefficient. Those are of the electrons alone, and count the undoped crystal's own among them.", "The values without an axis are for grains of all orientations side by side.", "While one sign of carrier conducts, the coefficient depends on how the relaxation time changes with energy, and not on its length. The second set of values has scattering in proportion to the density of states, which in doped crystals missed measurements by more, nearly always falling short, and sometimes had the wrong sign.", "Doping only moves the Fermi level in the static crystal's bands, which is crude at 10²¹ per cm³. Phonon drag and polarons are left out, and whether the crystal can be so doped or so heated isn't calculated.", "The remaining notes are on the crystal's structure and ground state.", "The ground state's two gaps alone don't show whether spin–orbit coupling has inverted the bands.", "With spin–orbit coupling a gap in r²SCAN+rVV10 is usually too narrow, unless the bands are inverted, so it needn't be nearer the real one than the gap without."], "caution": "Some of these results are doubtful; see the notes after them.", "structure": {"cell": {"a": 4.54, "c": 12.906}, "sites": [["Sr", "1a", 0, 0, 0], ["Sn", "1b", 0, 0, 0.5], ["Sn", "2h", 0.5, 0.5, 0.2534], ["Te", "1c", 0.5, 0.5, 0], ["Te", "1d", 0.5, 0.5, 0.5], ["Te", "2g", 0, 0, 0.2566]], "relaxed_in": "r²SCAN+rVV10", "starting_structure": "a calculated one, made by putting other elements into a structure from the Materials Project or the Crystallography Open Database and relaxing it with the learned potential PET-OMat"}, "values": {"net_doping_per_cm3": [1e+18, 1e+19, 1e+20, 1e+21], "seebeck_coefficient_microvolt_per_K": {"300 K": [-236, -106, -66, null], "600 K": [-268, -217, -136, null], "900 K": [20, -252, -207, -130]}, "seebeck_coefficient_with_scattering_by_density_of_states_microvolt_per_K": {"300 K": [-154, -24, 4, null], "600 K": [-177, -89, -4, null], "900 K": [-5, -109, -31, -24]}, "seebeck_coefficient_by_axis_microvolt_per_K": {"a": {"300 K": [-236, -107, -68, null], "600 K": [-246, -220, -140, null], "900 K": [77, -238, -213, -134]}, "c": {"300 K": [-234, -104, -61, null], "600 K": [-322, -211, -125, null], "900 K": [-209, -290, -192, -118]}}, "conductivity_over_relaxation_time_1e18_per_ohm_m_s": {"300 K": [0.28, 2.1, 12, null], "600 K": [0.23, 1.7, 11, null], "900 K": [0.89, 1.5, 11, 82]}, "conductivity_over_relaxation_time_by_axis_1e18_per_ohm_m_s": {"a": {"300 K": [0.29, 2.1, 12, null], "600 K": [0.25, 1.7, 12, null], "900 K": [1.1, 1.7, 11, 93]}, "c": {"300 K": [0.27, 1.9, 10, null], "600 K": [0.2, 1.5, 9.8, null], "900 K": [0.53, 1.3, 8.8, 60]}}, "undoped_seebeck_coefficient_microvolt_per_K": {"300 K": 133, "600 K": 111, "900 K": 84}, "undoped_seebeck_coefficient_with_scattering_by_density_of_states_microvolt_per_K": {"300 K": 210, "600 K": 50, "900 K": 26}, "undoped_seebeck_coefficient_by_axis_microvolt_per_K": {"a": {"300 K": 170, "600 K": 172, "900 K": 139}, "c": {"300 K": 40, "600 K": -112, "900 K": -168}}, "undoped_conductivity_over_relaxation_time_1e18_per_ohm_m_s": {"300 K": 0.0024, "600 K": 0.15, "900 K": 0.9}, "undoped_conductivity_over_relaxation_time_by_axis_1e18_per_ohm_m_s": {"a": {"300 K": 0.0025, "600 K": 0.17, "900 K": 1.1}, "c": {"300 K": 0.002, "600 K": 0.096, "900 K": 0.49}}, "undoped_carriers_of_each_sign_per_cm3": {"300 K": 3200000000000000.0, "600 K": 3.2e+17, "900 K": 2.8e+18}, "fermi_level_above_the_conduction_band_bottom_eV": {"300 K": [0.0, 0.1, 0.27, null], "600 K": [-0.08, 0.05, 0.24, null], "900 K": [-0.12, -0.02, 0.19, 0.49]}, "conductivity_mass_in_electron_masses": {"300 K": [0.1, 0.14, 0.24, null], "600 K": [0.15, 0.17, 0.25, null], "900 K": [0.21, 0.22, 0.27, 0.34]}, "seebeck_mass_in_electron_masses": {"300 K": [0.13, 0.18, 0.48, null], "600 K": [0.21, 0.26, 0.57, null], "900 K": [0.41, 0.45, 0.74, 1.7]}, "highest_power_factor_over_relaxation_time_1e10_W_per_m_K2_s": {"300 K": 16, "600 K": 65, "900 K": 140}, "doping_at_that_power_factor_per_cm3": {"300 K": 8e+20, "600 K": 9e+20, "900 K": 1e+21}, "seebeck_coefficient_at_that_power_factor_microvolt_per_K": {"300 K": -49, "600 K": -94, "900 K": -130}, "with_a_coefficient_of_at_least_100_microvolt_per_K": {"highest_power_factor_over_relaxation_time_1e10_W_per_m_K2_s": {"300 K": 2.4, "600 K": 53}, "doping_at_that_power_factor_per_cm3": {"300 K": 1e+19, "600 K": 6e+20}, "seebeck_coefficient_at_that_power_factor_microvolt_per_K": {"300 K": -101, "600 K": -100}}, "gap_of_these_bands_eV": 0.29}, "ground_state": {"method": "r²SCAN+rVV10", "program": "dft", "energy_above_hull_meV_per_atom": 28, "magnetic_order": "none"}, "notes_on_the_results": {"notes": ["The bands are r²SCAN's, corrected by a fit to HSE06's own levels at 48 k-points. Near the edges the fit misses a point that is left out of it by about 5 meV, on average.", "The bands have a gap of 0.29 eV, against a gap of 0.13 eV in r²SCAN with spin–orbit coupling.", "The sums count the calculated bands' states within 1.2 eV of the band edges, with BoltzTraP2's limit on the Fermi function's argument (fd._FD_XMAX) set to 60. For the second set, our script finds the mean squared velocity at each energy in bins of 0.005 meV, on up to eight randomly shifted k-meshes.", "BoltzTraP2 interpolated the bands from 606 k-points that symmetry leaves distinct, and misses further points near the edges by about 2 meV. The crystal's lattice planes lie up to 12.9 Å apart, so each k-point near a band edge was put on a line of 16 across the zone, at right angles to those planes. As a check, the sums were repeated with lines of half as many, and with a Fourier series that is smoother from one line to the next, and on a coarser mesh of the interpolated bands, each time with other random shifts. That changes the given tables of Seebeck coefficients and conductivities by 5% or less, with a coefficient's size taken as at least 86 μV/K and at most 500.", "The undoped crystal's own electrons and holes change the coefficient by 10 μV/K or more up to 10¹⁸ per cm³ at 600 K and up to 10¹⁹ at 900 K, and the second set's often at heavier doping and lower temperature too. Those values, of which some even have their sign reversed, hang on the gap, and on giving electrons and holes the same relaxation time.", "A null Seebeck coefficient at one doping is where the Fermi level would lie over 0.5 eV beyond the gap, which wasn't calculated.", "The highest power factor is sought among the dopings of 10¹⁷ to 10²¹ per cm³ that give the coefficient the carriers' own sign, and leave the Fermi level within 0.5 eV of the gap. At 300, 600 and 900 K it is still rising at one of those limits. At 300 and 600 K its coefficient is under 100 μV/K in size, so the carriers' own conduction of heat would leave a poor thermoelectric.", "The remaining notes are on the crystal's structure and ground state.", "In r²SCAN+rVV10, a gap as narrow as this crystal's is often half the real one, or less."]}, "run_times": {"this_property": ["r²SCAN single point, 2 runs (8 atoms): 7 s (32 k-points) and 14 s (128 k-points) on 4 vCPUs (AMD EPYC).", "r²SCAN single point with band energies, 3 runs (8 atoms, 100 k-points): from 10 s (bands at 13 k-points) to 27 s (bands at 69 k-points) on 4 vCPUs (AMD EPYC), summing to 54 s.", "r²SCAN+SOC single point with band energies, 5 runs (8 atoms, 100 k-points): from 6 s (bands at 6 k-points) to 30 s (bands at 81 k-points) on 16 vCPUs (AMD EPYC), summing to 89 s.", "Gaussian-process model of a hybrid's correction to the bands, 4 runs: 2 s each on 4 vCPUs, summing to 8 s.", "HSE06+SOC single point with band energies, 3 runs (8 atoms, 16 k-points, light settings): from 56 s to 91 s (both of those: bands at 12 k-points) on 16 vCPUs, summing to 3.6 min.", "r²SCAN+SOC single point with band energies, 4 runs (8 atoms, 100 k-points): from 29 s (bands at 98 k-points) to 40 s (bands at 97 k-points) on 16 vCPUs (Intel Xeon), summing to 2.4 min.", "BoltzTraP2, band interpolation and Boltzmann transport, 4 runs (8 atoms, 10 bands): from 26 s to 45 s (both of those: 606 irreducible k-points) on 4 vCPUs (AMD EPYC), summing to 2.2 min.", "Together these used 2.2 vCPU-hours."]}}